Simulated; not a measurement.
{"formula": "SrVMoO6", "space_group": "P1", "property": "Bader charges", "method": {"name": "r²SCAN+U (U = 1 eV on V and 2.7 eV on Mo), with Bader's analysis of the density", "program": "our DFT code", "known_error": "In our tests on over 100 crystals, our DFT code's and VASP's mean charges of an element differed by 0.01 e in the median, and by about 0.3 e at most, in perchlorates, where our DFT code's match a calculation with all the electrons."}, "notes": ["Sites are numbered by element in the order of the structure's list, and are given only where an element's atoms differ by 0.05 e or more.", "A Bader charge is not an oxidation state: in a salt it's usually smaller, and in an alloy it also counts how the atoms share the space.", "Our own script averages the atoms' charges, and gives any maximum of the density on a bond between two like atoms of a non-metal or metalloid to those atoms.", "The remaining notes are on the crystal's structure and ground state.", "r²SCAN+U can choose the wrong magnetic order, or give one to a crystal that really has none.", "A U can give moments to a compound with one d electron that really has none, as it does the metal SrVO₃, and VO₂, whose ions really pair."], "caution": "The crystal's structure or ground state is in some doubt; see the notes after the results.", "structure": {"cell": {"a": 5.067, "b": 5.121, "c": 5.338, "alpha": 90.75, "beta": 91.43, "gamma": 118.07}, "sites": [["Sr", "1a", 0, 0, 0], ["V", "1a", 0.3291, 0.6701, 0.4457], ["Mo", "1a", 0.6563, 0.317, 0.5235], ["O", "1a", 0.0035, 0.3673, 0.678], ["O", "1a", 0.0034, 0.6081, 0.284], ["O", "1a", 0.3802, 0.0017, 0.6888], ["O", "1a", 0.4078, 0.3837, 0.2757], ["O", "1a", 0.6221, 0.6167, 0.6872], ["O", "1a", 0.6173, -0.0036, 0.2845]], "relaxed_in": "r²SCAN+U (U = 1 eV on V and 2.7 eV on Mo)", "starting_structure": "a calculated one from the Alexandria database"}, "values": {"mean_charges_e": {"Sr": 1.71, "V": 2.18, "Mo": 2.89, "O": -1.13}, "charges_of_unlike_sites_e": {"O1": -1.11, "O2": -1.12, "O3": -1.11, "O4": -1.16, "O5": -1.12, "O6": -1.17}, "mean_basin_volumes_Å3": {"Sr": 17.5, "V": 7.0, "Mo": 8.6, "O": 14.8}}, "ground_state": {"method": "r²SCAN+U", "program": "our DFT code", "energy_above_hull_meV_per_atom": 94, "magnetic_order": "ferromagnetic", "kind_of_order_is_decided_in_this_method": false}, "notes_on_the_results": {"notes": ["The remaining notes are on the crystal's structure and ground state.", "The magnetic order is undecided, since the lowest states are too close to rank with confidence."]}, "run_times": {"this_property": ["Our DFT code, r²SCAN+U single point with Bader charges (9 atoms, 384 k-points, spin-polarised): 50 s on 16 vCPUs (AMD EPYC)."]}}